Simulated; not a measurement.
{"formula": "MgAu4Zn2Sn", "space_group": "R-3m", "property": "Mössbauer parameters", "of": {"nucleus": "197Au"}, "method": {"name": "r²SCAN", "program": "dft", "known_error": "Those of linear gold(I) were 11 to 38% too small, and those of square-planar gold(III) up to 1.9 mm/s off, most of all where the measured one is near zero."}, "notes": ["Spin–orbit coupling is left out, which can move the gradients at and beside Au and Sn. In our tests it moved some heavy elements' by next to nothing, and Bi's in Bi₂Se₃ by over half.", "The line was fitted to shifts from −1.47 to +2.45 mm/s, so one outside that range may be further off."], "caution": "Some of these results are doubtful; see the notes after them.", "values": {"sites": {"Au1": {"isomer_shift_mm_per_s": null, "quadrupole_splitting_mm_per_s": 0.64, "Vzz_1e21_V_per_m2": 6.01, "asymmetry": 0, "Vzz_axis": "along c (towards a neighbouring Mg)"}, "Au2": {"isomer_shift_mm_per_s": null, "quadrupole_splitting_mm_per_s": 0.75, "Vzz_1e21_V_per_m2": 7.12, "asymmetry": 0, "Vzz_axis": "along c (towards a neighbouring Zn)"}}}, "structure": {"cell": {"a": 4.467, "c": 25.126}, "sites": [["Mg", "3a", 0, 0, 0], ["Au", "6c", 0, 0, 0.1113], ["Au", "6c", 0, 0, 0.3797], ["Zn", "6c", 0, 0, 0.267], ["Sn", "3b", 0, 0, 0.5]], "relaxed_in": "r²SCAN", "starting_structure": "a calculated one from the Alexandria database"}, "ground_state": {"method": "r²SCAN", "program": "dft", "energy_above_hull_meV_per_atom": 84, "magnetic_order": "none"}, "notes_on_the_results": {"notes": ["The parameters are for atoms at rest. Velocities are for the γ ray of 77.3 keV. The splitting has the sign of eQVzz, for the ground level's tabulated quadrupole moment Q of +547 mb (Stone, IAEA, INDC(NDS)-0833, 2021). A site's number counts its element's sites in the structure's order.", "At Au1 the isomer shift comes out as +2.67 mm/s.", "At Au2 the isomer shift comes out as +3.63 mm/s.", "At Au2, a coarser mesh of k-points changes the quadrupole splitting by 0.05 mm/s.", "By Löwdin's projections in the DFT code, Au1's d orbitals hold 9.74 electrons, and dxy + dx²−y² − (dxz + dyz)/2 − dz² is −0.01, with z along the axis of Vzz; Au2's d orbitals hold 9.79 electrons, and dxy + dx²−y² − (dxz + dyz)/2 − dz² is +0.01, with z along the axis of Vzz. These counts move charge from anions to cations, so they compare only between sites with like neighbours, and to about 0.03 electron. A positive imbalance makes Vzz more positive, but uneven p orbitals, which aren't counted, often outweigh it.", "The isomer shift is against a source in Pt, from the density at the nucleus by a straight line that is fitted to the measured shifts of 12 sites. It misses those by nearly a fifth of their range, so the shift isn't given as a value."]}, "run_times": {"this_property": ["r²SCAN single point with electric field gradients (8 atoms, 2,916 k-points): 2.1 min on 4 vCPUs (Intel Xeon).", "r²SCAN single point with electric field gradients on a coarser k-mesh as a check (8 atoms, 1,372 k-points): 47 s on 4 vCPUs (Intel Xeon).", "r²SCAN single point (8 atoms, 722 k-points): 26 s on 4 vCPUs (AMD EPYC).", "Together these used 13 vCPU-minutes."]}}